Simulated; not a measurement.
{"property": "XPS core-level shifts at a defect", "host": "4H-SiC", "formula": "SiC", "space_group": "P6_3mc", "defect": "P on a site of Si next to an interstitial F", "symbol": "P_Si–F_i(0)", "charge": 0, "series": ["Core-level shifts of P in 4H-SiC", "Core-level shifts of F in 4H-SiC", "Core-level shifts of the host's atoms around a guest on a site of Si next to an interstitial F in 4H-SiC"], "method": "Every value is calculated by DFT, and not measured, in the plane-wave PAW program VASP 6.6.1. The cell has 160 sites, on a lattice from r²SCAN in our DFT code, with one mean-value k-point, a cutoff of 410 eV and the PAW files C, F, P_GW and Si_GW. The start is the lowest state of this charge in an earlier search of many sites, shapes and spins, in r²SCAN and HSE06. Its relaxation is in the meta-GGA r²SCAN, as a closed shell. That state's bonds, charges and core levels are used to choose at most three atoms, within 5.5 Å of the defect. On that structure, r²SCAN, the screened hybrid HSE06 and the GGA PBEsol give each one's binding energy as the difference of two total energies (ΔSCF), without and with a whole core hole. Its electron leaves the cell, the valence electrons relax, and the atoms and the other core electrons are held. The hole has no spin, and there is no spin–orbit coupling. Such an energy holds a constant of the PAW file, so only its shift is given, from a reference in the same supercell. Our own code aligns each cell with the perfect one by its far atoms' core levels, and takes out the potential of a charged defect's images, as Kumagai and Oba's point charges (Phys. Rev. B 89, 195205) in the crystal's calculated static permittivity. Bader charges are from critic2, with the smooth valence density summed in the whole density's basins, so they can differ from all-electron ones. The warm-ups start from neutral atoms' density, which in a charged cell draws a harmless warning from VASP's mixer (BRMIX).", "definitions": "A positive shift is to a higher binding energy. It's that between two peaks of one sample, with one Fermi level, in the limit of few defects. A defect that moves the Fermi level also moves all the peaks together, which isn't counted. A charged defect's own potential is counted, with no screening by free carriers or by a nearby defect of the other sign. The initial-state part is from the Kohn–Sham core level in the ground state, and the screening part is the rest, which is negative where the electrons screen the hole better than at the reference. The final state is the one that an SCF with a closed shell reached, and there are no satellites, widths or intensities. Few atoms lie beside a dilute defect, so a shift doesn't show that its peak could be seen. A small v is a vacancy.", "lab_check": "This method missed its lab check, whose mark was a mean miss of 25%. On 36 shifts of a host's atom with one or two known bonds changed, r²SCAN's mean miss was 0.63 eV, or 56% of the measured shifts' mean size (59% in HSE06 and 52% in PBEsol). Of the 34 that were measured at 0.3 eV or more, it gave 33 the right sign and 1 almost no shift, but it gave the smaller shift of Si–H in silicon the wrong sign. All are lines of O, C, Si, Ge or As, so no metal's line was checked, and none was measured at a lone defect in a bulk crystal. They are of the same bond at a surface, at an interface or in a film, where its strain, screening and charge differ. Our shift was too large in 13 of the 14 where our defect was charged (mostly O–H), and too small in 15 of the 22 where it was neutral. On 6 shifts between two forms of a guest, mostly in heavily doped or implanted samples, r²SCAN's mean miss was 2.55 eV (89%), with every sign right. Most of that miss is from two shifts in SiO₂ between forms of opposite charge, which it made about 2.5 times too large.", "known_error": "In our tests in r²SCAN, a cell about twice as large moved 35 shifts at 16 charged defects by a mean 0.02 eV (1.5% of their mean size) and at most 0.08, and 12 shifts at 6 neutral ones by a mean 0.04 eV (6%) and at most 0.15, at a deep defect in silicon. A cutoff of 600 eV with harder PAW files for the light elements moved 20 shifts by a mean 0.01 eV (0.7%). Like atoms' core levels in the perfect cells differ by up to 0.04 eV, and mostly by under 0.01, so a shift of under 0.1 eV means little. Searching 61 defects again, with three times the random moves, found a lower state at 7 of their 183 stable charges (4%).", "notes": ["In our tests on a few gas molecules, the frozen core of this PAW file for P made P 2p shifts about 8% larger than all-electron ΔSCF's in PySCF."], "lines": [{"line": "P 2p", "atom": "P1", "which": "the defect's own P", "neighbours_in_r²SCAN": "4 C at 1.82 to 1.85 Å", "Bader_charge_in_r²SCAN_e": 2.16, "against": "the line of P_Si(+1) in the same crystal", "shift_eV": {"r²SCAN": -0.44, "HSE06": -0.44, "PBEsol": -0.42}, "agreement_between_methods": "The three methods agree on the sign. They span 0.02 eV, or 5% of their mean size.", "parts_in_r²SCAN_eV": {"initial_state": -0.4, "screening": -0.04}, "alignment_and_images_included_in_r²SCAN_eV": -0.29, "reference_sites_in_r²SCAN": [{"neighbours": "4 C at 1.82 Å", "Bader_charge_e": 2.33}]}, {"line": "F 1s", "atom": "F2", "which": "the defect's own F", "neighbours_in_r²SCAN": "3 Si at 1.86 to 1.88 Å and 6 C at 2.24 to 2.29 Å", "Bader_charge_in_r²SCAN_e": -0.97, "against": "the line of F_C(+1) in the same crystal", "shift_eV": {"r²SCAN": -2.34, "HSE06": -2.38, "PBEsol": -2.15}, "agreement_between_methods": "The three methods agree on the sign. They span 0.23 eV, or 10% of their mean size.", "parts_in_r²SCAN_eV": {"initial_state": -2.44, "screening": 0.1}, "alignment_and_images_included_in_r²SCAN_eV": -0.29, "reference_sites_in_r²SCAN": [{"neighbours": "2 Si at 1.79 to 1.80 Å", "Bader_charge_e": -0.99}]}, {"line": "C 1s", "atom": "C5", "which": "the C whose bonds the defect changes most, or one of several such, which is on or near a site of its own, 1.8 Å from the nearest part of the defect", "neighbours_in_r²SCAN": "1 P at 1.85 Å, 3 Si at 1.87 to 1.98 Å and 1 F at 2.24 Å", "Bader_charge_in_r²SCAN_e": -2.33, "against": "the line of C on the same kind of site in the perfect crystal", "shift_eV": {"r²SCAN": 0.54, "HSE06": 0.57, "PBEsol": 0.52}, "shift_from_the_mean_line_of_all_its_sites_eV": {"r²SCAN": 0.51, "HSE06": 0.54, "PBEsol": 0.5}, "agreement_between_methods": "The three methods agree on the sign. They span 0.05 eV, or 9% of their mean size.", "parts_in_r²SCAN_eV": {"initial_state": 0.65, "screening": -0.11}, "alignment_and_images_included_in_r²SCAN_eV": 0.05, "reference_sites_in_r²SCAN": [{"is_this_atom's": true, "share": 0.5, "neighbours": "4 Si at 1.88 to 1.90 Å", "Bader_charge_e": -2.73, "shift_from_the_mean_eV": -0.03}, {"share": 0.5, "neighbours": "4 Si at 1.89 Å", "Bader_charge_e": -2.73, "shift_from_the_mean_eV": 0.03}]}], "structure_in_r²SCAN": {"shape": "One P lies on a 4-fold site of Si, with 4 C at 1.82 to 1.85 Å. One F lies between the sites, with 3 Si at 1.86 to 1.88 Å and 6 C at 2.24 to 2.29 Å. Those two atoms are 2.60 Å apart. The site of Si that holds P is of kind 1 of 2, which has 4 C at 1.88 to 1.89 Å in the perfect crystal.", "largest_force_eV_per_Å": 0.03, "triplet_above_the_closed_shell_at_this_structure_and_k_point_eV": 2.99, "nearest_and_most_shifted_atoms": {"columns": "atom, x, y and z (Å from the defect's middle), Bader charge (e), and initial-state shift (eV; C 1s, F 1s, P 2p and Si 2p) from its own site in the perfect crystal, or for one of the defect's own atoms from its reference", "rows": ["P1 0.000 0.891 0.944 +2.16 -0.40", "F2 0.000 -0.891 -0.944 -0.97 -2.44", "C3 0.000 2.605 0.321 -2.47 +0.86", "C4 0.001 0.885 2.767 -2.48 +0.89", "C5 -1.547 0.061 0.375 -2.33 +0.65", "C6 1.549 0.063 0.376 -2.34 +0.67", "Si7 1.509 -0.018 -1.605 +2.75 +0.29", "Si8 -1.509 -0.019 -1.607 +2.75 +0.28", "Si9 0.000 -2.659 -1.591 +2.75 +0.11", "C10 -0.001 -2.750 0.350 -2.67 -0.18", "C11 0.001 0.959 -2.294 -2.70 -0.44", "C12 1.611 -1.827 -2.277 -2.69 -0.46", "C13 -1.609 -1.827 -2.281 -2.69 -0.46", "Si14 -1.533 -1.804 0.946 +2.71 +0.15", "Si15 1.535 -1.804 0.946 +2.70 +0.17", "Si16 1.554 3.543 0.933 +2.73 +0.19"]}, "references": {"F_C(+1)": "One F lies 0.86 Å from a 4-fold site of C, with 2 Si at 1.79 to 1.80 Å. The site of C that holds F is of kind 2 of 2, which has 4 Si at 1.89 Å in the perfect crystal.", "P_Si(+1)": "One P lies on a 4-fold site of Si, with 4 C at 1.82 Å. The site of Si that holds P is of kind 1 of 2, which has 4 C at 1.88 to 1.89 Å in the perfect crystal."}, "primitive_cell_Å": ["3.0779 0.0000 0.0000", "-1.5390 2.6655 0.0000", "0.0000 0.0000 10.0772"], "supercell_matrix": [[0, 4, 0], [2, -1, -1], [-5, -2, 0]], "nearest_image_Å": 12.3}, "run_times": ["r²SCAN relaxation in VASP, with core levels and a triplet's single point, 3 runs (160 to 161 atoms): 224 to 634 s each on 16 vCPUs (AMD EPYC, Intel Xeon).", "r²SCAN relaxation of the perfect cell in VASP, with core levels and Bader charges (160 atoms): 369 s on 16 vCPUs (AMD EPYC).", "r²SCAN single point in VASP, and its Bader charges in critic2, 4 runs (160 to 161 atoms): 179 to 301 s each on 16 vCPUs (AMD EPYC, Intel Xeon).", "r²SCAN single points without a core hole and with each, in VASP, from a semilocal warm-up, 4 runs (160 to 161 atoms): 296 to 1,442 s each on 16 vCPUs (AMD EPYC).", "HSE06 single point without a core hole, in VASP, from a semilocal warm-up, 4 runs (160 to 161 atoms): 336 to 667 s each on 16 vCPUs (AMD EPYC, Intel Xeon).", "HSE06 single point with a core hole, in VASP, from a semilocal warm-up, 7 runs (160 to 161 atoms): 463 to 794 s each on 16 vCPUs (AMD EPYC).", "PBEsol single points without a core hole and with each, in VASP, from a semilocal warm-up, 4 runs (160 to 161 atoms): 174 to 270 s each on 16 vCPUs (AMD EPYC).", "PBEsol single point without a core hole, in VASP, from a semilocal warm-up (160 atoms): 72 s on 16 vCPUs (AMD EPYC)."]}